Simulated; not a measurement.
{"formula": "La2NiSb4", "space_group": "P-4m2", "property": "optical response and colour of a metal", "method": {"name": "r²SCAN+rVV10", "program": "dft", "known_error": "In our tests on 21 metals, its reflectance near 633 nm missed the measured one by 4 percentage points in the median, but by 19 to 28 in copper, TiN and AuAl₂, and in an earlier test by 38 in VN."}, "notes": ["The spectrum is that of independent particles, without local fields or spin–orbit coupling. The free electrons' damping isn't calculated, but taken as 0.1 eV. The transitions between bands are smeared by 0.1 eV, and their lifetimes, which would smooth peaks and dips, are left out.", "A reflectance is a flat surface's at normal incidence, and the colour is that of its mirror reflection in daylight. They and ε are means over polarisations. The film is free-standing and has that mean ε, and the sunlight is AM1.5G. The sphere is far smaller than the wavelength, and a value for a range is a mean over photon energy. The dip is the lowest clear local minimum from 390 to 750 nm, and its place is only rough.", "r²SCAN+rVV10 misplaces the f levels of La, so the transitions from or to them are unreliable.", "The lowest plasmon is taken as the first energy at which ε₁ rises through zero with an ε₂ under 2, or under 5 if that zero is sharp. The strongest peak of energy loss can lie far higher. Over 8 eV ε₁ often grazes zero, so the plasmon can be many eV wide, and another zero could have counted. Its energy hasn't been tested against measurement."], "values": {"unscreened_plasma_energy_of_free_electrons_eV": 3.62, "least_unscreened_plasma_energy_over_polarisations_eV": 1.15, "polarisation_of_plasmon_and_onset": "across c", "lowest_plasmon_eV": 14.32, "interband_onset_eV": null, "reflectance_percent": {"450 nm": 36, "550 nm": 36, "633 nm": 51, "650 nm": 54}, "permittivity_at_633_nm": {"ε1": -0.51, "ε2": 7.9}, "dip_in_reflectance": {"wavelength_nm": 460, "reflectance_percent": 36}, "interband_ε2": {"0.5 eV": 91, "0.75 eV": 39, "1 eV": 21, "1.25 eV": 17, "1.5 eV": 11, "2 eV": 7.6, "3 eV": 11, "5 eV": 8.9}, "plasmonic_quality_−ε1/ε2_at_633_nm": 0.06, "colour_CIELAB": {"L*": 69, "a*": 8, "b*": 4, "C*": 9}, "sunlight_absorbed_by_an_opaque_piece_percent": 44, "daylight_through_a_10_nm_film_percent": 47, "width_of_hyperbolic_range_eV": 0.26, "absorption_of_a_small_sphere_in_water_um2_per_um3": {"400 to 700 nm": 20, "700 to 1350 nm": 5.4}, "mean_interband_ε2_from_800_to_2500_nm": 29}, "structure": {"cell": {"a": 4.39, "c": 9.921}, "sites": [["La", "2g", 0, 0.5, 0.2361], ["Ni", "1a", 0, 0, 0], ["Sb", "1c", 0.5, 0.5, 0.5], ["Sb", "1d", 0, 0, 0.5], ["Sb", "2g", 0, 0.5, 0.8824]], "relaxed_in": "r²SCAN+rVV10", "starting_structure": "a guess, made by putting other elements into another crystal's structure, and relaxing or resizing it with learned potentials"}, "ground_state": {"method": "r²SCAN+rVV10", "program": "dft", "energy_above_hull_meV_per_atom": 11, "magnetic_order": "none"}, "notes_on_the_results": {"notes": ["The free electrons' plasma energy is 3.62 eV (4.4 across c and 1.2 along c). The plasmon is given for light polarised across c, where the crystal conducts best. That polarisation's ε₁ first rises through zero at 2.24 eV, but with an ε₂ of 7.0 that is too damped to count as a plasmon. The lowest zero that is sharp, or has little loss, is the plasmon at 14.32 eV.", "Up to 8 eV, the mean ε₂ of the transitions between bands has a local peak of 12 at 3.2 eV. For light polarised across c, the ε₂ of the transitions between bands is already over 1 at 0.3 eV, the lowest energy that is looked at, so no onset is given. A clear window, in which it stays under 1 just above the plasmon, is looked for only where the plasmon lies under 5 eV.", "At 633 nm, by axis, ε is −5.3 + 6.6i across c and 9.1 + 10i along c. Depending on the polarisation, it reflects 58% across c and 37% along c, a contrast of 21 points.", "Between 0.5 and 5 eV, a small sphere of it in water absorbs with its most prominent peak at 2.08 eV, where its cross-section for each volume is 26 μm² per μm³ and ε is −2.8 + 6.2i for the polarisation that absorbs most. By 5 eV that cross-section has risen further, to 58. The sphere's plasmon needs ε₁ near −3.5 and a small ε₂.", "From 0.53 eV to 0.79 eV the crystal is hyperbolic: ε₁ is negative for one polarisation and positive for another, and in both larger in size than ε₂. The loss matters least at 0.64 eV, where ε is −90 + 69i across c and 22 + 12i along c. Its lower end is set by the negative ε₁, and just beyond it ε is −128 + 129i across c. Its upper end is set by the positive ε₁, and just beyond it ε is 22 + 22i along c."]}, "run_times": {"this_property": ["r²SCAN+rVV10 single point with independent-particle optics (7 atoms, 294 k-points, 147-point k-mesh for the optics, 133 bands, k·p interpolation between the k-points): 85 s on 4 vCPUs (AMD EPYC)."]}}